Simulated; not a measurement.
{"formula": "CoAl4B2O10", "space_group": "P2_1/c", "property": "Bader charges", "method": {"name": "r²SCAN+U (U = 2.3 eV on Co), with Bader's analysis of the density", "program": "our DFT code", "known_error": "In our tests on over 100 crystals, our DFT code's and VASP's mean charges of an element differed by 0.01 e in the median, and by about 0.3 e at most, in perchlorates, where our DFT code's match a calculation with all the electrons."}, "notes": ["Sites are numbered by element in the order of the structure's list, and are given only where an element's atoms differ by 0.05 e or more.", "A Bader charge is not an oxidation state: in a salt it's usually smaller, and in an alloy it also counts how the atoms share the space.", "Our own script averages the atoms' charges, and gives any maximum of the density on a bond between two like atoms of a non-metal or metalloid to those atoms.", "The remaining notes are on the crystal's structure and ground state.", "The measured crystal that matches it was made under high pressure, and may be only metastable at normal pressure.", "In our tests on oxides, the gap in r²SCAN with a U missed measured ones by 0.5 eV on average, and was about as often too wide as too narrow.", "r²SCAN+U can choose the wrong magnetic order, or give one to a crystal that really has none."], "caution": "The crystal's structure or ground state is in some doubt; see the notes after the results.", "structure": {"cell": {"a": 7.196, "b": 4.361, "c": 9.524, "beta": 108.32}, "sites": [["Co", "2a", 0, 0, 0], ["Al", "4e", 0.2036, 0.0206, 0.3319], ["Al", "4e", 0.425, 0.0048, 0.1087], ["B", "4e", 0.2093, 0.5706, 0.1492], ["O", "4e", 0.0412, 0.7078, 0.1852], ["O", "4e", 0.2127, 0.6985, 0.0046], ["O", "4e", 0.2192, 0.241, 0.156], ["O", "4e", 0.3799, 0.7424, 0.2575], ["O", "4e", 0.3869, 0.215, 0.9386]], "relaxed_in": "r²SCAN+U (U = 2.3 eV on Co)", "starting_structure": "a measured one from the Crystallography Open Database"}, "values": {"mean_charges_e": {"Co": 1.38, "Al": 2.59, "B": 2.42, "O": -1.66}, "charges_of_unlike_sites_e": {"O1": -1.64, "O2": -1.63, "O3": -1.65, "O4": -1.69, "O5": -1.7}, "mean_basin_volumes_Å3": {"Co": 8.7, "Al": 3.2, "B": 1.2, "O": 11.8}}, "ground_state": {"method": "r²SCAN+U", "program": "our DFT code", "energy_above_hull_meV_per_atom": 14, "magnetic_order": "ferromagnetic", "kind_of_order_is_decided_in_this_method": false}, "notes_on_the_results": {"notes": ["The remaining notes are on the crystal's structure and ground state.", "The magnetic order is undecided, since the lowest states are too close to rank with confidence.", "The gap depends on the order: in r²SCAN+U and on the same k-points, another state, with opposed spins and no net moment, has a gap that is 0.09 eV wider."]}, "run_times": {"this_property": ["Our DFT code, r²SCAN+U single point with Bader charges (34 atoms, 150 k-points, spin-polarised): 57 s on 16 vCPUs (AMD EPYC)."]}}